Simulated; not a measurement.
{"formula": "Cu2CoSnS4", "space_group": "I-42m", "property": "the gap and the moments in a hybrid functional", "method": {"name": "a hybrid functional, starting from the crystal as relaxed in r²SCAN", "program": "dft", "settings": {"hybrid": "r2SCAN0"}, "run_in": "r²SCAN0", "as_run": ["The DFT code calculated the crystal as relaxed in r²SCAN, with no atom moved and in its magnetic order, in r²SCAN0, which has 25% exact exchange at every range, with the rest of exchange and correlation from r²SCAN."], "in_general": "Bands and any moments are made self-consistent in the hybrid from the ground state's magnetic order, with atoms held and without spin–orbit coupling. The less a crystal screens, the more exact exchange it needs. In our tests against 125 nonmagnetic solids' measured gaps, HSE06 was mostly nearer where PBE0 gave under 5 eV, which averaged 0.5 too wide. PBE0 was nearer above. Beyond 6.5 eV both fell short. The DFT code gives the levels and the moments, and our own scripts find the band edges among them."}, "notes": ["The DFT code calculated the crystal as relaxed in r²SCAN, with no atom moved and in its magnetic order, in r²SCAN0, which has 25% exact exchange at every range, with the rest of exchange and correlation from r²SCAN."], "structure": {"cell": {"a": 5.382, "c": 10.712}, "sites": [["Cu", "4d", 0, 0.5, 0.25], ["Co", "2a", 0, 0, 0], ["Sn", "2b", 0, 0, 0.5], ["S", "8i", 0.2369, 0.2369, 0.1315]], "relaxed_in": "r²SCAN", "starting_structure": "a measured one from the Crystallography Open Database"}, "values": {"band_gap_by_r²SCAN0_in_eV": 2.4}, "notes_on_the_results": {"notes": ["Band gap (r²SCAN0): 2.40 eV, indirect. The least direct gap is 2.42 eV. That is in the zone of the magnetic cell, which is twice as large as the crystal's primitive cell and folds its bands. r²SCAN's own gap is 0.69 eV, and its least direct gap is 0.78 eV.", "Moments in r²SCAN0: Co 2.54 (2.25 before) μB, with a net moment of 0.00 μB per formula unit."]}, "run_times": {"this_calculation": ["r²SCAN0 single point (16 atoms, 24 k-points, spin-polarised): 38 s on 16 vCPUs (AMD EPYC).", "r²SCAN0 single point with band energies (16 atoms, 24 k-points, bands at 8 k-points, spin-polarised): 1.9 min on 16 vCPUs (AMD EPYC).", "Together these used 41 vCPU-minutes."]}}